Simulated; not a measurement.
{"formula": "CaHg", "space_group": "Pm-3m", "property": "electron–phonon coupling and superconductivity", "method": {"name": "Harmonic phonons and their coupling to the electrons by linear response in PBEsol, with spin–orbit coupling, and then the isotropic Eliashberg equations, with an assumed μ* of 0.13, the conventional value (arXiv:cond-mat/9604124), which we take at the phonons' root mean square energy", "program": "dft", "known_error": "In our tests on 11 heavy superconductors it gave 0.4 to 3.4 times the measured transition temperatures, and typically 0.8 times."}, "notes": ["The mesh of phonons stands for a supercell 16 Å wide. The electrons' smearing of 0.4 eV, with which the phonons were calculated, can hide a weak charge-density wave. For the sums over the Fermi surface, the phonons and their coupling were interpolated onto a much denser mesh.", "A transition temperature of zero means that none was found down to 0.1 K.", "Our own script gets the gap at 0 K, which is Δ and not 2Δ, from the isotropic transition by Mitrović's fit, the coherence length from that gap, and the penetration depth from λ and the plasma energy, as means over directions for a crystal without defects.", "It's in PBEsol since we don't run r²SCAN's linear response with spin–orbit coupling."], "caution": "Some of these results are doubtful; see the notes after them.", "values": {"electron_phonon_coupling_lambda": 0.4, "lambda_by_the_element_that_moves": {"Ca": 0.1, "Hg": 0.3}, "three_lowest_branches_share_of_lambda_percent": 77, "most_strongly_coupled_share_of_the_zone_that_gives_half_of_lambda_percent": 40, "superconducting_temperature_K": 0.14, "superconducting_temperature_at_other_mu_star_K": {"0.10": 0.32, "0.16": 0}, "superconducting_temperature_anisotropic_K": 0.2, "superconducting_temperature_by_mcmillans_formula_K": 0.16, "superconducting_temperature_by_allen_and_dynes_formula_K": 0.16, "superconducting_gap_meV": 0.021, "london_penetration_depth_nm": 42, "coherence_length_nm": 5000, "sommerfeld_coefficient_with_phonon_enhancement_mJ_per_K2_per_mol_of_formula_units": 4.0, "states_of_both_spins_at_fermi_level_per_eV_per_atom": 0.61, "plasma_energy_eV": 5.6, "root_mean_square_fermi_speed_1e6_m_per_s": 0.71, "coupling_weighted_logarithmic_mean_phonon_energy_meV": 7.2, "coupling_weighted_root_mean_square_phonon_energy_meV": 11, "lambda_times_mean_square_phonon_energy_meV2": 45, "phonon_energy_below_which_half_of_lambda_lies_meV": 6.0, "highest_phonon_energy_meV": 23}, "measured": ["Measured: superconducting temperature 1.6 K (B2 (CsCl type))."], "structure": {"cell": {"a": 3.755}, "sites": [["Ca", "1a", 0, 0, 0], ["Hg", "1b", 0.5, 0.5, 0.5]], "relaxed_in": "r²SCAN", "starting_structure": "a calculated one from the Materials Project"}, "ground_state": {"method": "r²SCAN", "program": "dft", "energy_above_hull_meV_per_atom": 0, "magnetic_order": "none"}, "notes_on_the_results": {"notes": ["The values aren't for the structure given, but for the one to which it relaxes again in PBEsol without spin–orbit coupling, where its volume is 2.8% smaller.", "The anisotropic transition temperature is from equations that let the gap vary over the Fermi surface, and follow the density of states away from the Fermi level. At a quarter of that temperature, the middle 90% of the states at the Fermi level have gaps of 0.019 to 0.040 meV, a spread of 74% of their mean. With a transition under 1 K, that spread is unsure, and isn't among the values.", "With an eighth of the points on the mesh for the Fermi surface, λ comes out 1% higher, and the transition within 0.1 K. The full mesh's density of states is within 3% of the converged one. The phonons' own mesh wasn't refined. At q = (0.5, 0, 0) and q = (0.5, 0.5, 0) in the reciprocal axes of the cell that is given, where a distortion would double the primitive cell, the phonons are merely interpolated, so an instability there could be missed.", "The remaining notes are on the crystal's structure and ground state.", "Learned potentials relaxed some other structures of this formula and put them higher, and DFT didn't calculate them, so one may still be lower."]}, "run_times": {"this_property": ["PBEsol single point (2 atoms, 256 k-points): 4 s on 4 vCPUs (AMD EPYC).", "PBEsol relaxation, 2 runs (2 atoms, 4 steps): 8 s (13×13×13 k-mesh) and 8 s (4,394 k-points) on 4 vCPUs (AMD EPYC).", "PBEsol+SOC DFPT electron–phonon coupling with its ground state, Boltzmann resistivity and Eliashberg equations (2 atoms, 1,458 k-points, 54-point q-mesh, 21,296-point fine k- and q-mesh): 5.2 min on 60 vCPUs (Intel Xeon).", "Together these used 5.2 vCPU-hours."]}}